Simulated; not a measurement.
{"formula": "Cs2NpIr3O12", "space_group": "R-3m", "property": "plasma frequency and Fermi velocity", "method": {"name": "r²SCAN", "program": "The DFT code and BoltzTraP2 26.3.1", "known_error": "In our tests on 28 metals, its plasma frequencies missed the measured ones by 13% in the median and were mostly too high, most of all in the magnets Fe and FeSn, at 1.7 and 2.6 times the measured."}, "notes": ["BoltzTraP2 interpolated the bands from 13015 irreducible k-points. The sums over the Fermi surface are at 300 K, without spin–orbit coupling, averaged over magnetic domains. The plasma frequency is Drude's, unscreened. All electrons are taken to have one mean free path λ, which isn't calculated. Correlations that make electrons heavier are left out.", "In reality an actinide's 5f bands are much changed by spin–orbit coupling and by correlation, which are left out, so these figures are only a rough guide wherever those bands reach the Fermi level.", "These are the figures of the magnetic order that is given, and can change much with that order.", "The remaining notes are on the crystal's structure and ground state.", "A partly filled 5f shell has several states in r²SCAN, and a calculation can end in one that is up to 0.1 eV per atom above the lowest, with another gap and another ranking of the magnetic orders.", "The ground state's moments on neptunium are the spins alone, without the orbital moments that spin–orbit coupling brings. The real moments on neptunium, and their order, may be quite different, or they may vanish.", "r²SCAN puts the filled 5f levels of neptunium too high and the empty ones too low, which can close a gap, and then makes its magnetic order unreliable.", "Without a U, r²SCAN can turn an insulating oxide or halide with moments into a metal.", "The magnetic orders were compared without spin–orbit coupling, which is strong on Ir, and can change which is lowest.", "r²SCAN can give a metal moments that are too large, or that the real one lacks, and can choose the wrong order."], "caution": "The crystal's structure or ground state is in some doubt; see the notes after the results.", "structure": {"cell": {"a": 7.178, "c": 18.605}, "sites": [["Cs", "6c", 0, 0, 0.3824], ["Np", "3a", 0, 0, 0], ["Ir", "9d", 0.5, 0, 0.5], ["O", "18h", 0.1297, 0.8703, 0.1817], ["O", "18h", 0.1356, 0.8644, 0.9365]], "relaxed_in": "r²SCAN", "starting_structure": "a calculated one from the Alexandria database"}, "values": {"plasma_frequency_eV": 1.71, "rms_fermi_velocity_1e5_m_per_s": 2.41, "resistivity_times_mean_free_path_1e-16_ohm_m2": 44.7, "lowest_plasma_frequency_eV": 0.86, "highest_plasma_frequency_eV": 2.0, "resistivity_times_mean_free_path_along_best_axis_1e-16_ohm_m2": 34.4, "resistivity_times_mean_free_path_along_worst_axis_1e-16_ohm_m2": 111, "spin_polarisation_of_current_percent": 9}, "ground_state": {"method": "r²SCAN", "program": "dft", "energy_above_hull_meV_per_atom": 6, "magnetic_order": "ferrimagnetic"}, "notes_on_the_results": {"notes": ["The plasma frequency is 2.00 eV in the ab plane and 0.86 along c, with a root mean square of 1.71.", "The resistivity times λ is 34.4 × 10⁻¹⁶ Ω m² in the ab plane and 111 along c, with a harmonic mean of 44.7.", "The mean plasma frequency is 1.26 eV for the majority spin and 1.15 eV for the minority spin, which add in squares. In these sums the two spins have 0.19 and 0.11 states per eV and atom, with root-mean-square velocities of 2.24 and 2.67 × 10⁵ m/s. With one relaxation time, the current's spin polarisation is 9%, in favour of the majority spin.", "The remaining notes are on the crystal's structure and ground state.", "In its magnetic order, a distortion strains the crystal by up to 0.2% and shifts atoms by up to 0.03 Å, which is averaged out in the structure that is given.", "Spin–orbit coupling takes the ground state's density of states at the Fermi level from 0.33 to 0.50 per eV per atom. So large a change may come from a sharp peak, and is then unreliable."]}, "run_times": {"this_property": ["r²SCAN single point with band energies, 39 runs (18 atoms, 336 k-points, spin-polarised): from 98 s (bands at 88 k-points) to 8.3 min (bands at 619 k-points) on 16 vCPUs, summing to 2.6 h.", "BoltzTraP2, band interpolation and Boltzmann transport, 4 runs (18 atoms, 13 bands): from 4 s (88 irreducible k-points) to 13 s (1,550 irreducible k-points) on 4 vCPUs (AMD EPYC), summing to 26 s.", "BoltzTraP2, band interpolation and Boltzmann transport, 2 runs (18 atoms, 13 bands): 48 s (4,395 irreducible k-points) and 9.9 min (13,015 irreducible k-points) on 32 vCPUs (Intel Xeon).", "Together these used 47 vCPU-hours."]}}